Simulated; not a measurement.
{"formula": "CsPaSe3", "space_group": "Pm-3m", "property": "effective masses", "method": {"name": "r²SCAN+rVV10 without spin–orbit coupling or phonons, as the bare bands' conductivity masses, averaged over each edge's carriers at 300 K", "program": "The DFT code and BoltzTraP2 26.3.1"}, "notes": ["The distance to the next band is the least at one k-point, among the states within 0.1 eV of the edge.", "Spin–orbit coupling splits a degenerate valence top, and in our tests on nine cubic crystals made the holes' density-of-states mass 1.8 times lighter.", "In reality an actinide's 5f bands are much changed by spin–orbit coupling and by correlation, which are left out, so the figures for any edge that is made of them are only a rough guide.", "The remaining notes are on the crystal's structure and ground state.", "Few compounds of Pa have been made, so a missing competing phase is likelier than usual.", "With spin–orbit coupling a gap in r²SCAN+rVV10 is usually too narrow, so it needn't be nearer the real one than the gap without."], "caution": "Some of these results are doubtful; see the notes after them.", "values": {"electron_mass_mₑ": 5.6, "electron_density_of_states_mass_mₑ": 13, "effective_density_of_conduction_states_at_300_K_per_cm3": 1.2e+21, "conduction_bottom_at": "R", "distance_to_the_next_conduction_band_eV": 0.0, "hole_mass_mₑ": 0.51, "hole_density_of_states_mass_mₑ": 2.5, "effective_density_of_valence_states_at_300_K_per_cm3": 1e+20, "valence_top_at": "R", "distance_to_the_next_valence_band_eV": 0.0}, "structure": {"cell": {"a": 5.495}, "sites": [["Cs", "1a", 0, 0, 0], ["Pa", "1b", 0.5, 0.5, 0.5], ["Se", "3c", 0, 0.5, 0.5]], "relaxed_in": "r²SCAN+rVV10", "starting_structure": "a calculated one from the Open Quantum Materials Database"}, "ground_state": {"method": "r²SCAN+rVV10", "program": "dft", "energy_above_hull_meV_per_atom": 0, "magnetic_order": "none"}, "notes_on_the_results": {"notes": ["Three bands meet at the conduction bottom, to within 5 meV.", "Three bands meet at the valence top, to within 5 meV.", "The remaining notes are on the crystal's structure and ground state.", "At its size, the gap in r²SCAN+rVV10 is typically 20 to 40% too narrow, by our tests, and can be under half the real one."], "on_the_method": {"known_error": "We have no test on bands as narrow as its electrons', whose masses depend strongly on the functional, and whose real carriers often hop as small polarons."}}, "run_times": {"this_property": ["r²SCAN+rVV10 single point with band energies, 2 runs (5 atoms, 54 k-points): 5 s (bands at 28 k-points) and 22 s (bands at 129 k-points) on 4 vCPUs (Intel Xeon).", "r²SCAN+rVV10 single point with band energies, 4 runs (5 atoms, 54 k-points): from 4 s (bands at 240 k-points) to 11 s (bands at 320 k-points) on 16 vCPUs, summing to 30 s.", "BoltzTraP2, band interpolation and Boltzmann transport (5 atoms, 10 bands, 579 irreducible k-points): 34 s on 4 vCPUs (Intel Xeon).", "Together these used 12 vCPU-minutes."]}}